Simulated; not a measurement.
{"formula": "AgMgGaSe3", "space_group": "Cm", "property": "piezoelectric response", "method": {"name": "r²SCAN+rVV10, from the Berry phases and stresses of strained cells, the Born charges and the vibrations at Γ, at 0 K, with the response to a field in r²SCAN", "program": "dft", "known_error": "In our tests of r²SCAN on three crystals like wurtzite, d₃₃ was 2 to 20% from the measured one, and a soft crystal's coefficients, or those whose electrons' and atoms' parts largely cancel, can be much further off."}, "notes": ["The coefficients are the independent ones of one domain, in Voigt's notation, with x along a and y in the plane of a and b. e is for a held strain, and d for a free crystal.", "The remaining notes are on the crystal's structure and ground state.", "r²SCAN+rVV10 puts Cu's and Ag's filled d levels too high, so such a compound's gap is typically 0.6 to 1.1 eV too narrow, and can close."], "structure": {"cell": {"a": 13.7, "b": 4.051, "c": 6.013, "beta": 115.65}, "sites": [["Ag", "2a", 0, 0, 0], ["Mg", "2a", 0.3271, 0, 0.3167], ["Ga", "2a", 0.6588, 0, 0.6695], ["Se", "2a", 0.1665, 0, 0.4377], ["Se", "2a", 0.4977, 0, 0.7179], ["Se", "2a", 0.8182, 0, 0.0538]], "relaxed_in": "r²SCAN+rVV10", "starting_structure": "a calculated one, made by putting other elements into a structure from the Materials Project or the Crystallography Open Database and relaxing it with the learned potential PET-OMat"}, "values": {"largest_longitudinal_e_C_per_m2": 0.23, "largest_longitudinal_d_pC_per_N": 5.0, "largest_shear_d_pC_per_N": 13.4, "size_of_hydrostatic_d_pC_per_N": 0.5, "largest_longitudinal_g_mV_m_per_N": 65.8, "largest_thickness_coupling_k2_percent": 0.8, "largest_shear_thickness_coupling_k2_percent": 2.7, "largest_clamped_film_e31f_C_per_m2": 0.26, "largest_harvesting_figure_GPa": 0.9, "e_C_per_m2": {"e11": -0.17, "e12": 0.0, "e13": 0.13, "e15": 0.14, "e24": -0.12, "e26": -0.02, "e31": 0.11, "e32": -0.11, "e33": 0.06, "e35": 0.09}, "d_pC_per_N": {"d11": -3.4, "d12": 0.4, "d13": 2.5, "d15": 7.2, "d24": -9.4, "d26": -9.5, "d31": 2.0, "d32": -2.2, "d33": 0.3, "d35": 5.0}, "elastic_constants_GPa": {"C11": 86.8, "C12": 34.8, "C13": 46.5, "C22": 79.9, "C23": 45.1, "C33": 86.2, "C44": 19.2, "C55": 16.8, "C66": 8.9, "C15": -0.6, "C25": -4.2, "C35": 7.7, "C46": -6.4}}, "ground_state": {"method": "r²SCAN+rVV10", "program": "dft", "energy_above_hull_meV_per_atom": 37, "magnetic_order": "none"}, "notes_on_the_results": {"notes": ["The longitudinal e is largest in size along (x, y, z) = (0.59, 0.00, 0.81), at +0.23 C/m². Of that, −0.57 comes from the electrons with the atoms held, and +0.80 from the atoms' shifts, to which the vibration at 245 cm⁻¹ (56% Ga and 41% Se, by kinetic energy) gives +0.41.", "A plate's most nearly longitudinal thickness vibration has a coupling k² of up to 0.8%, with the plate's normal along (x, y, z) = (−0.95, 0.00, 0.31). Along it, the static permittivity with the cell held is 8.5, and the stiffness against stretching is 85 GPa. A shear thickness vibration's k² is up to 2.7%, with the normal along (x, y, z) = (0.96, 0.00, 0.29). Its motion is along (x, y, z) = (−0.28, 0.00, 0.96), with an e of 0.21 C/m² in size and a stiffness at zero field of 21.6 GPa. The static permittivity along that normal is 8.4.", "In a film that its substrate holds in the plane, the transverse coefficient e₃₁,f, which is the charge on its faces for a stretch in the plane, is up to 0.26 C/m² in size, with the film's normal along (x, y, z) = (−0.96, 0.00, 0.27). With that normal, e₃₁,f is −0.26 C/m² for a stretch along (x, y, z) = (0.27, 0.00, 0.96), against −0.14 for one across that. Of the −0.26, +0.59 comes from the electrons with the atoms held, and −0.85 from the atoms' shifts, to which the vibration at 271 cm⁻¹ (52% Ga and 39% Se, by kinetic energy) gives −0.55. The harvesting figure e₃₁,f²/ε is up to 0.9 GPa, with the normal along (x, y, z) = (−0.96, 0.00, 0.27), where the film's relative permittivity is 8.6.", "In size, the largest longitudinal d is 5.0 pC/N, along (x, y, z) = (0.63, 0.00, 0.77). The largest voltage coefficient g of a plate with electrodes on its faces, which is d over the free crystal's permittivity, both along its normal, is 65.8 mV m/N, along (x, y, z) = (0.63, 0.00, 0.78). The largest shear coefficient of any cut is 13.4 pC/N in size, with the field along b, and the shear in a plane that contains the field. The hydrostatic coefficient, which is the polarisation that an equal pressure on all sides gives, is 0.5 pC/N in size."]}, "run_times": {"this_property": ["r²SCAN+rVV10 finite-difference Γ-point phonons with their ground state (6 atoms, 144 k-points): 7 s on one H100 GPU.", "r²SCAN DFPT permittivity and Born charges with their ground state (6 atoms, 144 k-points, further k-points of its own for the field's response): 74 s on 4 vCPUs (AMD EPYC).", "r²SCAN+rVV10 single point with Berry-phase polarisation, 5 runs (6 atoms, 968 k-points): 1.9 to 3.4 min each on 4 vCPUs, summing to 12 min.", "r²SCAN+rVV10 single point with Berry-phase polarisation, 4 runs (6 atoms, 968 k-points): 48 to 87 s each on 16 vCPUs, summing to 4.2 min.", "Together these used 2.0 vCPU-hours and 7 s of an H100."]}}